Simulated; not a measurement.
{"formula": "LiTaSeS", "space_group": "P6_3mc", "property": "refractive index and optical absorption", "method": {"name": "r²SCAN by independent particles, moved to HSE06's gap, without excitons, local fields, phonons or spin–orbit coupling", "program": "dft", "known_error": "In our tests on 54 crystals with direct gaps over 1.2 eV, it missed the refractive index measured below the gap by 3% on average, while Abbe numbers were about a quarter too high, and absorption near the edge was often only half the measured."}, "notes": ["The onsets share the error of HSE06's gap. In our tests on 150 semiconductors to which it gave 1 to 4 eV, HSE06 missed the measured gap by 0.3 eV on average, and was up to about 1 eV too narrow in ionic ones."], "caution": "Some of these results are doubtful; see the notes after them.", "values": {"refractive_index_at_long_wavelengths": 3.31, "electronic_permittivity": 11.0, "refractive_index_at_589_nm": 4.37, "refractive_index_at_589_nm_by_polarisation": {"across c": 4.96, "along c": 3.18}, "birefringence_at_long_wavelengths": 0.689, "birefringence_at_589_nm": 1.785, "abbe_number": null, "onset_of_direct_absorption_at_1_per_μm_eV": 1.99, "onset_above_band_gap_eV": 0.93, "onset_of_direct_absorption_at_10_per_μm_eV": 2.03, "direct_absorption_at_589_nm_per_μm": 13, "efficiency_of_an_ideal_solar_cell_0.5_μm_thick_by_direct_absorption_percent": 10.1}, "structure": {"cell": {"a": 3.42, "c": 13.295}, "sites": [["Li", "2a", 0, 0, 0], ["Ta", "2a", 0, 0, 0.2359], ["Se", "2b", "1/3", "2/3", 0.3631], ["S", "2b", "1/3", "2/3", 0.1198]], "relaxed_in": "r²SCAN", "starting_structure": "a calculated one from the Open Quantum Materials Database"}, "ground_state": {"method": "r²SCAN", "program": "dft", "energy_above_hull_meV_per_atom": 8, "magnetic_order": "none"}, "notes_on_the_results": {"notes": ["Every transition is moved up by 0.28 eV, which makes the least direct gap 1.99 eV, as in HSE06. The band gap in HSE06 is 1.06 eV, and without phonons nothing is absorbed between the two.", "The transition across r²SCAN's least direct gap, at H, is allowed: its Kane energy 2|p|²/m is 4.09 eV, as a mean over polarisations (6.1 across c and 0.00 along c). Several states lie at each end, and the Kane energy is summed over those at one end.", "Some polarisation reaches 1 per μm at 1.99 eV, and at 2.27 eV all of them do, a spread of 0.28 eV. By axis, it is first reached at 1.99 eV across c and 2.27 eV along c.", "Up to 9 eV, the mean ε₂, smoothed by 0.1 eV, has peaks of 18 at 2.6 eV and 12 at 6.2 eV.", "Light of 589 nm lies above the direct gap, so the index there is the real part of a complex one, which we haven't tested and which can change fast with the wavelength. The mean index rises by 0.2019 from 656 to 486 nm, for an Abbe number of 16.7, which doesn't count, since the crystal absorbs at or near those wavelengths.", "The mean indices, the absorption, its onsets and the efficiency are from n and k averaged over the three principal polarisations, whose permittivities are the eigenvalues of the complex tensor. The electronic permittivity is the mean of those eigenvalues in the static limit, and so needn't be the mean index squared. At 589 nm the three polarisations have indices of 3.18, 4.96 and 4.96, and coefficients 4πk/λ of 0.26, 19 and 19 per μm. Where the polarisations differ much, a real film or powder can be far from their mean, depending on its grains' size and orientation.", "Sunlight (AM1.5G) offers 45.2 mA/cm² above the band gap of 1.06 eV, of which a film 500 nm thick on a mirror, with no reflection at its front, absorbs 14.8 by direct transitions. With only the radiative loss of a perfect absorber with that gap, a film's efficiency would be 10.1%. With so indirect a gap a real film also absorbs with a phonon's help, as silicon does, and could be far more efficient.", "Spin–orbit coupling, which is left out, narrows the least direct gap by 0.24 eV, and may move the onsets by as much.", "The remaining notes are on the crystal's structure and ground state.", "At its size, the gap in r²SCAN is typically 20 to 40% too narrow, by our tests, and can be under half the real one."]}, "run_times": {"this_property": ["HSE06 single point with band energies (8 atoms, 128 k-points, bands at 7 k-points): 30 s on 16 vCPUs (AMD EPYC).", "HSE06 single point (8 atoms, 128 k-points): 10 s on 16 vCPUs (AMD EPYC).", "r²SCAN single point with independent-particle optics (8 atoms, 300 k-points, 76 bands, k·p interpolation between the k-points): 23 s on 4 vCPUs (AMD EPYC).", "r²SCAN single point with independent-particle optics (8 atoms, 300 k-points, 1 k-point for the optics, 23 empty bands): 10 s on 4 vCPUs (AMD EPYC).", "Together these used 13 vCPU-minutes."]}}